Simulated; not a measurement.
{"material": "amorphous SiO₂/largely crystalline HfO₂ with an oxide layer of 75% Ce and 25% Tc", "family": "dipole layers between amorphous silica and largely crystalline hafnia", "design": {"dopant": "Ce", "codopant": "Tc", "share": 25}, "added_cations_1e14_per_cm2": {"Ce": 5.44, "Tc": 1.81}, "method": "Learned potentials made this structure. NEP89 quenched the two films, and PET-MAD relaxed them, and then, with every mass set to 25 u, melted the middle of the stack at 5000 K, held it at 3200 K for 4.5 ps, cooled it to 1400 K in 9 ps and then to 100 K, and relaxed it. r²SCAN at 500 eV (PAW, Γ point, dipole correction) then relaxed it for up to 12 steps, towards 0.12 eV/Å. Atoms tagged 0 stayed where the potentials put them, and those tagged 2 moved as one body. The undoped stacks' and crystalline oxides' values were calculated beforehand in the DFT code, with the same PAW files. A threshold shift is the vacuum step of a blank, which is the same stack with a layer of HfO₂, less this stack's. In trials with Tc alone, no chain of bonds joined the silica to the hafnia in 8 of 11 cells. The shift of such a cell is that of two separate faces with the oxide between them, and not of a bonded gate stack.", "check_against_measurements": "This method missed its check: for six elements, differences between mean shifts were 0.32 V off, where 0.25 was allowed and predicting no change gives 0.44. That supports a large change's direction, and not its size. The other quantities are unchecked. No measured shift was compared for Ce. No measured shift was compared for Tc.", "limits": "There is no silicon channel, gate metal or fixed charge, and the layer was put at the interface by hand. The potentials have no explicit long-range electrostatics. PET-MAD's energies favour large dipoles more than r²SCAN's do, so it probably exaggerates differences between layers. The slab's free faces can set its gap. The melt's height is fixed by an assumed volume for each oxide, which the added thickness mostly repeats.", "note": "This is one small glass. Its step scatters from glass to glass by 0.6 to 1.2 V, depending on the layer, so only the mean of many is a prediction. A state's shares are as the DFT code divides it among the atoms, and another division would give other shares.", "zero_of_the_shifts": "The blank only adds HfO₂ to HfO₂, which should shift nothing, yet its vacuum step lies 0.26 ± 0.05 V from that of the stack with no layer, for an unknown cause. So the zero of these shifts is unsure by about that much, and those from the blank were mostly more negative than the measured ones.", "threshold_shift_of_all_cells_V": {"mean": -0.52, "standard_error": 0.061, "cells": 114, "mean_from_the_stack_with_no_layer": -0.253}, "r2SCAN": {"vacuum_step_hafnia_less_silica_eV": -1.226, "slab_gap_eV": 1.041, "highest_filled_state_shares": {"O": 0.67, "Si": 0.01, "Hf": 0.0, "Ce": 0.31, "Tc": 0.0}, "lowest_empty_state_shares": {"O": 0.03, "Si": 0.0, "Hf": 0.0, "Ce": 0.96, "Tc": 0.0}, "threshold_shift_V": -0.05, "largest_force_left_eV_per_angstrom": 0.12, "dopants": {"Ce": {"effective_coordination_number": 4.47, "oxygen_bond_angstrom": 2.188, "share_of_its_oxygens_on_Si": 0.25, "share_of_its_oxygens_on_Hf": 0.42}, "Tc": {"effective_coordination_number": 4.33, "oxygen_bond_angstrom": 1.759, "share_of_its_oxygens_on_Si": 0.11, "share_of_its_oxygens_on_Hf": 0.33}}, "Si_O_Si_bridges": 42, "oxygens_on_one_Si": 12, "O_O_bonds": 0}, "structure_from_the_learned_potentials": {"cell_angstrom": [10.5, 10.5, 30.0], "elements": "O O O O O O Si O Si Si Si O O O O O Si Si Si O O O O O O Si Si Si O O O Si O O O O Si O O O O Si O O O O Si Si O O Si Si O O Si O O O O O Si Si Si Si O O O Si O O O Si O O Hf O O Hf Hf Hf O O O Hf O O O O Hf O O O Hf O O Hf O O O O Hf O Hf O O Hf O O O O O O Hf Hf Hf O Hf Hf O O O Hf Hf O Hf O O O Hf O Hf O O O O O O O O Hf Hf O O Hf Ce O Tc O O O O Ce O O Ce O Ce O O O O O O O O Tc O O Ce O Ce", "tags": "010001100100101110101101100111011110100001101111011100001100000110101010222211121121122122122121222111221222211122111111122211121211212121222211111111111111111111111111111", "positions_angstrom": [[2.609, 7.785, 8.105], [7.821, 6.252, 11.987], [5.663, 5.964, 8.322], [4.306, 8.141, 6.157], [8.296, 1.01, 5.994], [9.169, 7.895, 18.835], [0.631, 7.138, 11.578], [8.242, 5.737, 7.317], [5.286, 4.387, 8.256], [10.458, 4.095, 11.835], [10.488, 8.053, 6.271], [6.395, 3.799, 7.247], [3.408, 2.049, 11.099], [2.153, 3.563, 5.537], [5.026, 3.797, 9.768], [1.264, 9.659, 9.337], [3.624, 3.56, 10.597], [8.825, 5.439, 5.831], [1.3, 8.101, 8.938], [3.838, 4.085, 7.594], [5.151, 0.389, 10.465], [3.572, 4.397, 12.007], [0.274, 1.742, 5.827], [7.691, 2.196, 14.919], [0.13, 6.314, 17.17], [6.728, 1.001, 6.324], [0.624, 3.317, 6.072], [0.401, 10.264, 16.093], [7.752, 7.054, 9.563], [9.718, 0.097, 10.583], [6.477, 1.127, 7.952], [5.927, 0.078, 9.084], [1.177, 3.39, 12.632], [7.381, 10.054, 9.541], [7.723, 8.904, 11.693], [6.797, 8.0, 7.341], [0.973, 3.307, 9.178], [1.538, 8.068, 5.753], [9.853, 0.628, 8.022], [2.889, 5.972, 6.082], [6.051, 10.086, 5.9], [2.586, 3.942, 13.309], [1.137, 1.717, 9.41], [4.785, 4.361, 5.177], [5.159, 1.398, 12.994], [2.345, 3.993, 9.702], [4.249, 0.826, 11.747], [0.223, 0.389, 9.358], [9.567, 6.902, 5.533], [10.322, 3.752, 10.247], [8.16, 10.294, 10.941], [8.196, 7.486, 11.051], [9.976, 4.324, 5.502], [4.895, 9.647, 8.222], [7.15, 6.618, 8.134], [6.222, 2.207, 5.34], [3.318, 10.284, 12.566], [1.547, 7.137, 10.221], [7.487, 4.775, 5.068], [0.604, 3.731, 7.626], [3.409, 4.463, 6.06], [5.507, 8.925, 6.903], [6.265, 3.812, 5.626], [7.88, 4.998, 12.968], [0.244, 5.65, 11.992], [0.049, 7.833, 7.923], [5.01, 7.326, 11.225], [2.859, 7.511, 6.522], [8.998, 3.833, 12.523], [9.984, 9.557, 5.922], [7.745, 1.058, 11.82], [9.77, 0.587, 6.415], [8.868, 3.683, 22.918], [1.875, 8.934, 22.925], [7.118, 10.348, 23.403], [3.618, 1.288, 24.932], [0.072, 7.575, 20.965], [3.625, 0.674, 19.035], [1.644, 3.564, 20.811], [5.37, 2.435, 24.506], [5.018, 1.944, 19.842], [3.304, 1.292, 17.157], [3.624, 8.979, 24.883], [0.358, 0.737, 19.515], [7.403, 2.628, 20.084], [1.871, 6.212, 23.115], [7.121, 6.538, 24.927], [0.238, 10.097, 21.235], [7.12, 5.098, 23.402], [1.871, 3.684, 22.921], [7.126, 4.825, 21.347], [5.373, 3.681, 22.919], [3.62, 10.347, 23.406], [8.358, 4.898, 16.837], [8.87, 8.932, 22.921], [8.627, 9.433, 17.513], [0.122, 6.538, 24.93], [5.369, 0.96, 23.118], [7.12, 1.289, 24.928], [7.552, 0.775, 17.613], [10.498, 6.306, 19.331], [9.138, 4.876, 19.184], [8.869, 2.435, 24.503], [3.622, 3.73, 24.877], [3.667, 7.91, 14.597], [1.872, 7.683, 24.507], [1.871, 0.962, 23.117], [0.12, 1.29, 24.93], [3.622, 6.536, 24.928], [4.15, 7.57, 17.113], [9.325, 10.167, 15.706], [3.567, 4.473, 21.113], [0.12, 10.349, 23.406], [3.621, 5.098, 23.401], [8.848, 8.704, 20.773], [5.307, 9.929, 19.166], [5.534, 3.764, 20.665], [5.39, 8.741, 20.864], [3.818, 7.493, 20.657], [2.788, 5.132, 16.85], [0.076, 6.274, 14.689], [5.371, 7.684, 24.503], [1.87, 2.435, 24.505], [0.12, 8.98, 24.881], [6.853, 0.819, 19.533], [1.823, 7.298, 19.108], [10.384, 2.378, 20.742], [8.87, 0.959, 23.115], [1.976, 8.622, 20.783], [5.369, 8.932, 22.918], [6.932, 2.212, 13.143], [8.808, 10.347, 19.492], [5.371, 6.21, 23.113], [0.159, 4.942, 21.293], [7.118, 8.981, 24.878], [8.6, 7.594, 16.166], [7.12, 3.732, 24.879], [0.056, 3.775, 15.957], [0.117, 3.731, 24.876], [0.12, 5.099, 23.403], [8.871, 7.684, 24.506], [8.871, 6.211, 23.115], [1.534, 9.247, 15.539], [8.872, 3.82, 20.77], [3.045, 0.541, 14.733], [6.147, 7.452, 14.924], [5.339, 8.368, 16.072], [1.545, 7.779, 12.718], [2.62, 5.404, 14.013], [3.624, 10.045, 21.292], [2.156, 1.994, 19.62], [3.511, 5.942, 18.94], [0.136, 10.044, 17.705], [10.379, 2.145, 18.014], [2.066, 6.884, 15.588], [4.983, 9.996, 15.556], [3.695, 7.235, 12.464], [5.279, 4.884, 19.08], [6.536, 4.121, 12.867], [2.018, 9.968, 19.298], [1.557, 4.644, 19.119], [8.197, 5.484, 14.449], [7.096, 7.758, 20.718], [3.002, 2.743, 14.341], [6.618, 8.697, 17.207], [9.309, 6.046, 15.923], [9.783, 7.8, 11.032], [7.001, 10.27, 21.285], [8.829, 2.535, 16.598], [1.025, 1.196, 15.606], [1.739, 3.17, 16.998]]}, "structure_after_r2SCAN": {"cell_angstrom": [10.5, 10.5, 30.0], "elements": "O O O O O O Si O Si Si Si O O O O O Si Si Si O O O O O O Si Si Si O O O Si O O O O Si O O O O Si O O O O Si Si O O Si Si O O Si O O O O O Si Si Si Si O O O Si O O O Si O O Hf O O Hf Hf Hf O O O Hf O O O O Hf O O O Hf O O Hf O O O O Hf O Hf O O Hf O O O O O O Hf Hf Hf O Hf Hf O O O Hf Hf O Hf O O O Hf O Hf O O O O O O O O Hf Hf O O Hf Ce O Tc O O O O Ce O O Ce O Ce O O O O O O O O Tc O O Ce O Ce", "tags": "010001100100101110101101100111011110100001101111011100001100000110101010222211121121122122122121222111221222211122111111122211121211212121222211111111111111111111111111111", "positions_angstrom": [[2.609, 7.785, 8.105], [7.863, 6.434, 12.128], [5.663, 5.964, 8.322], [4.306, 8.141, 6.157], [8.296, 1.01, 5.994], [9.142, 8.259, 18.632], [0.573, 7.212, 11.581], [8.242, 5.737, 7.317], [5.286, 4.387, 8.256], [10.396, 4.147, 11.743], [10.488, 8.053, 6.271], [6.395, 3.799, 7.247], [3.338, 2.069, 10.956], [2.153, 3.563, 5.537], [5.005, 3.827, 9.773], [1.298, 9.722, 9.271], [3.579, 3.611, 10.563], [8.825, 5.439, 5.831], [1.302, 8.153, 8.927], [3.838, 4.085, 7.594], [5.188, 0.466, 10.416], [3.524, 4.393, 11.988], [0.274, 1.742, 5.827], [7.689, 2.112, 14.625], [0.04, 6.518, 17.008], [6.728, 1.001, 6.324], [0.624, 3.317, 6.072], [0.299, 10.491, 15.852], [7.698, 7.028, 9.599], [9.754, 0.146, 10.574], [6.477, 1.127, 7.952], [5.95, 0.066, 9.063], [1.101, 3.385, 12.514], [7.4, 9.994, 9.485], [7.798, 9.018, 11.704], [6.797, 8.0, 7.341], [0.955, 3.346, 9.168], [1.538, 8.068, 5.753], [9.853, 0.628, 8.022], [2.889, 5.972, 6.082], [6.051, 10.086, 5.9], [2.456, 4.039, 13.201], [1.149, 1.764, 9.398], [4.785, 4.361, 5.177], [5.061, 1.555, 12.887], [2.3, 4.087, 9.686], [4.226, 0.912, 11.637], [0.245, 0.439, 9.342], [9.567, 6.902, 5.533], [10.25, 3.778, 10.169], [8.18, 10.361, 10.863], [8.165, 7.571, 11.051], [9.976, 4.324, 5.502], [4.895, 9.647, 8.222], [7.15, 6.618, 8.134], [6.222, 2.207, 5.34], [3.326, 10.297, 12.376], [1.614, 7.331, 10.307], [7.487, 4.775, 5.068], [0.604, 3.731, 7.626], [3.409, 4.463, 6.06], [5.507, 8.925, 6.903], [6.265, 3.812, 5.626], [7.823, 5.071, 12.941], [0.272, 5.685, 11.872], [0.049, 7.833, 7.923], [5.175, 7.86, 11.217], [2.859, 7.511, 6.522], [8.935, 3.931, 12.424], [9.984, 9.557, 5.922], [7.677, 1.203, 11.561], [9.77, 0.587, 6.415], [8.776, 4.062, 22.685], [1.783, 9.313, 22.692], [7.026, 10.726, 23.17], [3.526, 1.667, 24.699], [-0.013, 7.95, 20.795], [3.535, 0.965, 18.904], [1.56, 3.907, 20.582], [5.278, 2.814, 24.273], [4.936, 2.286, 19.591], [3.239, 1.439, 16.908], [3.531, 9.358, 24.65], [0.232, 1.115, 19.269], [7.322, 2.985, 19.806], [1.779, 6.591, 22.882], [7.029, 6.917, 24.694], [0.139, 10.482, 21.006], [7.028, 5.476, 23.169], [1.778, 4.063, 22.688], [7.013, 5.164, 21.119], [5.281, 4.06, 22.686], [3.527, 10.726, 23.174], [8.264, 4.978, 16.833], [8.778, 9.31, 22.688], [8.516, 9.663, 17.257], [0.029, 6.917, 24.697], [5.276, 1.339, 22.885], [7.028, 1.668, 24.695], [7.53, 1.081, 17.335], [10.429, 6.642, 19.187], [8.976, 5.34, 19.059], [8.777, 2.814, 24.27], [3.529, 4.108, 24.644], [3.606, 7.971, 14.408], [1.78, 8.062, 24.274], [1.778, 1.34, 22.884], [0.027, 1.668, 24.697], [3.53, 6.915, 24.695], [4.053, 7.898, 16.972], [9.317, 10.003, 15.423], [3.478, 4.831, 20.878], [0.028, 10.727, 23.173], [3.528, 5.476, 23.168], [8.77, 9.087, 20.558], [5.245, 10.274, 18.925], [5.434, 4.105, 20.423], [5.327, 9.115, 20.638], [3.739, 7.896, 20.431], [2.67, 5.444, 16.645], [-0.301, 6.61, 14.497], [5.279, 8.063, 24.27], [1.778, 2.813, 24.272], [0.027, 9.359, 24.648], [6.793, 1.172, 19.254], [1.732, 7.654, 18.929], [10.3, 2.748, 20.499], [8.778, 1.338, 22.882], [1.868, 8.988, 20.558], [5.276, 9.311, 22.686], [6.87, 2.324, 12.91], [8.711, 10.696, 19.262], [5.279, 6.588, 22.88], [0.091, 5.302, 21.062], [7.025, 9.359, 24.645], [8.316, 7.626, 16.17], [7.028, 4.11, 24.646], [-0.025, 4.143, 15.686], [0.025, 4.11, 24.644], [0.028, 5.478, 23.17], [8.779, 8.063, 24.273], [8.779, 6.59, 22.882], [1.567, 9.564, 15.435], [8.756, 4.173, 20.551], [2.992, 0.818, 14.773], [6.04, 7.425, 14.876], [5.22, 8.529, 15.826], [1.355, 7.907, 12.792], [2.264, 5.462, 13.899], [3.528, 10.472, 21.007], [2.08, 2.361, 19.343], [3.412, 6.309, 18.718], [-0.04, 10.504, 17.456], [10.301, 2.596, 17.79], [1.819, 7.11, 15.155], [4.909, 10.103, 15.101], [3.618, 7.951, 12.132], [5.15, 5.192, 18.824], [6.47, 4.238, 12.697], [1.87, 10.315, 19.054], [1.462, 4.989, 18.899], [8.063, 5.268, 14.504], [7.019, 8.135, 20.486], [2.914, 2.947, 14.329], [6.477, 9.049, 16.925], [9.15, 6.171, 15.881], [9.765, 7.819, 10.903], [6.909, 10.66, 21.044], [8.791, 2.783, 16.243], [0.781, 1.462, 15.357], [1.622, 3.596, 16.816]]}, "run_times": ["melt and quench of 2 cells with the learned potential PET-MAD, 64 runs (171 atoms): 2,659 to 7,281 s each on 4 vCPUs (AMD EPYC, Intel Xeon).", "r²SCAN relaxation, 127 runs (171 atoms): 703 to 15,956 s each on 16 vCPUs (AMD EPYC, Intel Xeon).", "HSE06 single point, 4 runs (171 atoms): 905 to 3,491 s each on 16 vCPUs (AMD EPYC, Intel Xeon).", "r²SCAN relaxation, with no result as it passed its time limit: 21,604 s on 16 vCPUs (AMD EPYC)."]}